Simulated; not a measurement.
{"formula": "RhPd2Al2", "space_group": "Cmmm", "property": "orbital make-up of the electronic states", "method": {"name": "r²SCAN, with Löwdin's projections of the states", "program": "our DFT code", "known_error": "In our tests on 61 crystals, our DFT code and VASP agreed within 0.05 eV on a centre and 1 point on a share nine times in ten, but another choice of orbitals often changes a share by 10 to 60% of itself, and typically moves a centre by 0.1 eV, or by 0.3 for an early metal's d and 0.7 for a metal's p."}, "notes": ["Our DFT code projects the states on free atoms' orbitals, made orthogonal by Löwdin's method, and our own script averages over energy, so counts and shares are approximate.", "A shell's centre is the mean energy of the middle 80% of its filled states, over all its element's atoms, and its marks are the means around their 10% and 90% points. Its count includes its share of the bonds, so a formally empty shell has one too.", "Energies are from the Fermi level, and states are counted down to −12 eV, or −17 for Al 3p. A shell may have gaps between its marks, so its centre is a mean and needn't be a level. Weight in a distant band can pull a mark far out, and the centre too.", "Densities of states are of both spins, and are converged to about 5%, except beside narrow peaks and in dips. Those at the Fermi level are averaged over about 0.1 eV, so beside a steep edge they take in its tail.", "The rest of the states lies in shells that aren't named, such as most elements' outer s, or in no orbital, as between the atoms. Most metals' empty p shells aren't projected on, so their neighbours' counts and shares take in part of that weight."], "structure": {"cell": {"a": 2.93, "b": 16.735, "c": 2.928}, "sites": [["Rh", "2a", 0, 0, 0], ["Pd", "4i", 0, 0.1795, 0], ["Al", "4j", 0, 0.4081, 0.5]], "relaxed_in": "r²SCAN", "starting_structure": "a calculated one from the Alexandria database"}, "values": {"filled_shells": {"Rh 4d": {"electrons_per_atom": 8.5, "centre_eV": -3.34, "lower_mark_eV": -5.8, "upper_mark_eV": -1.7}, "Pd 4d": {"electrons_per_atom": 9.4, "centre_eV": -3.33, "lower_mark_eV": -5.1, "upper_mark_eV": -1.6}, "Al 3p": {"electrons_per_atom": 2.1, "centre_eV": -4.44, "lower_mark_eV": -7.8, "upper_mark_eV": -1.1}}, "states_at_the_fermi_level_per_eV_per_atom": 0.17, "mean_states_per_eV_per_atom_in_ranges_from_the_fermi_level": {"−1.5 to 0 eV": 0.38, "−0.3 to 0 eV": 0.18, "0 to 0.3 eV": 0.17, "0 to 1.5 eV": 0.32}, "shares_at_the_fermi_level_percent": {"Al 3p": 34, "Pd 4d": 31, "Rh 4d": 12, "the rest": 22}, "states_at_the_fermi_level_per_eV_per_atom_of_its_element": {"Rh 4d": 0.1, "Pd 4d": 0.13, "Al 3p": 0.14}}, "ground_state": {"method": "r²SCAN", "program": "our DFT code", "energy_above_hull_meV_per_atom": 70, "magnetic_order": "none"}, "notes_on_the_results": {"notes": ["Within 1.5 eV of the Fermi level the density of states, per eV and atom and averaged over about 0.1 eV, is highest (0.73) at the lower end of that range. Within 1.5 eV of the Fermi level it is lowest (0.16) at −0.05 eV."]}, "run_times": {"this_property": ["Our DFT code, r²SCAN single point with density of states (5 atoms, 12×12×12 k-mesh, 11,638-point k-mesh for the density of states): 21 s on 16 vCPUs (AMD EPYC)."]}}